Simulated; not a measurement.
{"formula": "HoCoO3", "space_group": "Pnma", "property": "relaxed structure and ground state", "method": {"name": "vdW-DF-cx", "program": "VASP 6.6.1", "in_general": "The crystal is relaxed with density functional theory in VASP, a plane-wave PAW code, using vdW-DF-cx, a nonlocal van der Waals functional, with spin. DFT starts from a learned potential's guess (PET-MAD or PET-OMat) where that lies near the starting structure, and from the starting structure too where the guess goes far. A few collinear magnetic orders are tried wherever a moment survives, and the relaxation keeps the starting symmetry unless such an order lowers it. All this is at 0 K, for perfectly ordered crystals, without zero-point energy, spin–orbit coupling or a Hubbard U. VASP gives the energies, forces and stresses, and our own optimiser moves the atoms and the cell, with the stress corrected for the finite cutoff.", "caveats": ["Holding 4f in the core can leave false steps in formation energy against La and Lu, which keep it in the valence. We haven't measured them in vdW-DF-cx. A frozen 4f shell overstates the lanthanides' contraction. In our r²SCAN tests against measured cells, insulators' volumes were typically 2% too large with Pr or Nd and 1 to 2% too small with Dy to Tm, against 0.5% too large with Y, La or Lu.", "Our PAW files hold the 4f electrons of Ho in the core, as those of a trivalent ion, so its 4f moments and levels are left out unless a method treats that shell by name."]}, "notes": ["Ho is calculated as trivalent, with its 4f electrons held in the core, so their moment and levels are left out.", "Holding 4f in the core can leave false steps in formation energy against La and Lu, which keep it in the valence. We haven't measured them in vdW-DF-cx. A frozen 4f shell overstates the lanthanides' contraction. In our r²SCAN tests against measured cells, insulators' volumes were typically 2% too large with Pr or Nd and 1 to 2% too small with Dy to Tm, against 0.5% too large with Y, La or Lu."], "structure": {"cell": {"a": 5.443, "b": 7.298, "c": 5.053}, "sites": [["Ho", "4c", 0.0777, 0.25, 0.4767], ["Co", "4a", 0, 0, 0], ["O", "4c", 0.4729, 0.25, 0.6024], ["O", "8d", 0.1972, 0.5501, 0.6885]], "relaxed_in": "vdW-DF-cx", "starting_structure": "a measured one from the Crystallography Open Database", "before_relaxation": {"space_group": "Pnma", "cell": {"a": 5.416, "b": 7.375, "c": 5.144}, "sites": [["Ho", "4c", 0.068, 0.25, 0.482], ["Co", "4a", 0, 0, 0], ["O", "4c", 0.4747, 0.25, 0.5957], ["O", "8d", 0.1999, 0.5485, 0.6952]]}}, "values": {"volume_Å3_per_atom": 10.04, "density_g_per_cm3": 9.0, "formation_energy_eV_per_atom": -2.492, "band_gap_eV": 0.39, "least_direct_gap_eV": 0.39, "magnetic_order_without_4f_moments": "none"}, "measured": ["Measured at an unlisted temperature: a = 5.416 Å, b = 7.375 Å and c = 5.144 Å (Alonso et al., Journal of Materials Chemistry 16, 1555, 2006; COD 7221402). The relaxed volume is 2.3% smaller. In the measured cell, the relaxed fractional coordinates put every atom within 0.06 Å of its measured place."], "notes_on_the_results": {"notes": ["Relaxed HoCoO₃: space group Pnma, 20 atoms in the primitive cell, 10.04 Å³ per atom, 9.00 g/cm³", "Neighbours: Ho has 8 O at 2.20 to 2.52 Å [1 more O at 2.98 Å]. Co has 6 O (2 at 1.90 and 4 at 1.94 Å) [CoO₆ octahedron]. O1 has 2 Co at 1.90 Å (147° apart) and 2 Ho at 2.20 and 2.24 Å. O2 has 2 Co at 1.94 Å (146° apart) and 3 Ho (1 at 2.25, 1 at 2.40 and 1 at 2.52 Å). The shortest Ho–Co distance is 2.94 Å, Ho–Ho 3.56 Å and Co–Co 3.65 Å.", "Formation energy: −2.492 eV per atom, from hcp Ho (space group P6_3/mmc), ferromagnetic hcp Co (space group P6_3/mmc) and O₂ molecules.", "Magnetism: no moments. No lower state came from starting with parallel or opposed spins. Ho's 4f moment is left out, since its 4f electrons are held in the core.", "Band gap (vdW-DF-cx): 0.39 eV, direct, at Γ."]}, "run_times": {"this_calculation": ["VASP, vdW-DF-cx single point, 12 runs: from 73 s (20 atoms, 54 k-points, spin-polarised, light settings) to 2.6 h (40 atoms, 32 k-points, spin-polarised, light settings) on 32 vCPUs, summing to 5.3 h.", "The learned potential PET-OMat, finite-difference Hessian to precondition DFT's relaxation, 3 runs (20 atoms): 8 to 10 s each on 4 vCPUs (Intel Xeon), summing to 27 s.", "VASP, vdW-DF-cx relaxation, 3 runs (20 atoms): from 5.2 min (72 k-points, 4 steps) to 44 min (96 k-points, spin-polarised, 9 steps) on 32 vCPUs (AMD EPYC), summing to 75 min.", "VASP, vdW-DF-cx single point with band energies (20 atoms, 96 k-points, bands at 142 k-points): 5.7 min on 32 vCPUs (AMD EPYC).", "Together these used 212 vCPU-hours."]}}